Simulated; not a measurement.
{"formula": "WSe2", "space_group": "P6_3/mmc", "property": "point defect", "of": {"defect": "interstitial Na"}, "method": {"name": "r²SCAN+rVV10 supercell at one k-point, searched from several starting structures in PBEsol, corrected for its size, and set against HSE06's band edges, with the energies of the states that are stable or nearly so from a larger supercell of 114 atoms", "program": "VASP 6.6.1, with our DFT code for the band edges and the permittivity, and pydefect 0.10.1 for the correction", "known_error": "This sort of defect wasn't checked systematically, but donors' levels deeper than 0.1 eV were 0.4 eV from measured ones on average, and anion vacancies' 0.6 eV; formation energies were 0.5 eV off for Schottky and Frenkel pairs, nearly all in halides, and a like calculation of neutral oxygen vacancies was 0.8 eV off; those tests had no larger supercell."}, "notes": ["Charges from +1 to −1 were calculated, in a supercell of 54 atoms whose images lie 9.9 Å apart. There, at one mean-value k-point, away from Γ, VASP relaxed eight defect structures with PBEsol, and then, with r²SCAN+rVV10, the best at each charge that the defect held. A relaxation stops, often at its first step in the second functional, once it is predicted to gain under 4 meV more in the first or 8 meV in the second, and that gain is counted. One that runs out of steps may have up to 50 meV left. The size correction (after Kumagai and Oba) uses a static permittivity of 6.4 to 14.6 by axis.", "Only its likeliest places were calculated, so a lower one may have been missed. Only the nearest neighbours are listed, so longer bonds may be left out.", "The remaining notes are on the crystal's structure and ground state.", "The gap in r²SCAN+rVV10 is typically 20 to 30% too narrow, by our tests."], "structure": {"cell": {"a": 3.3, "c": 13.149}, "sites": [["W", "2c", "1/3", "2/3", 0.25], ["Se", "4f", "1/3", "2/3", 0.6233]], "relaxed_in": "r²SCAN+rVV10", "starting_structure": "a measured one from the Crystallography Open Database"}, "values": {"host_band_gap_eV": 1.5, "stable_charges": [1, 0], "transition_levels": [{"charges": "+1/0", "above_valence_band_eV": 1.45, "below_conduction_band_eV": 0.06, "kind": "shallow donor"}], "formation_energy_with_fermi_level_at_valence_band_top_eV": {"+1": 0.62, "0": 2.07}, "formation_energy_with_fermi_level_in_mid_gap_eV": 1.37, "growth_for_these_energies": {"favours_the_defect": "most", "chemical_potentials_from_elements_at_0_K_eV": {"Na": -1.42}, "in_equilibrium_with": ["elemental W", "solid Na₂Se from the Materials Project"]}}, "ground_state": {"method": "r²SCAN+rVV10", "program": "our DFT code", "energy_above_hull_meV_per_atom": 0, "magnetic_order": "none"}, "notes_on_the_results": {"notes": ["Aligned by the mean electrostatic potential, HSE06's valence-band top lies 0.18 eV below r²SCAN+rVV10's, and its conduction-band bottom 0.20 eV above r²SCAN+rVV10's, whose gap is 1.12 eV with the supercell's settings. These values leave out spin–orbit coupling, which narrows the ground state's gap by 0.08 eV. Unless it is said below, a deep level stays put while those edges move, so its depth changes by that edge's shift.", "With r²SCAN+rVV10, VASP also relaxed the states that are stable or nearly so in a larger supercell, of 114 atoms whose images lie 14.4 Å apart, and corrected them likewise. That changed their energies by +0.08 eV at +1. The results include those changes, while the structures and any other state's energy are the first cell's. Counting from the valence-band top, the first cell alone gave (+1/0) shallow, about 0.056 eV from the conduction-band bottom by a hydrogen-like model.", "The level (+1/0) is shallow: no deeper state of its electron was found by a search that began in PBEsol, and a hydrogen-like model with a calculated band mass of 0.5 free-electron masses binds it by roughly 0.056 eV.", "At a charge of +1, it has 6 Se at 2.65 Å.", "From its element at 0 K, whatever else that would form, it costs 1.42 eV less.", "The functionals r²SCAN+rVV10 and HSE06 agree that this defect can turn positive (a donor level), and that it is stable at a charge of +1 and 0. A level counts here however deep it is, and needn't dope the crystal. The one level that can be compared is (+1/0): r²SCAN+rVV10 and HSE06 make it shallow by the same hydrogen-like model, and differ by 1% of the gap. These results aren't independent: the hybrid starts from r²SCAN+rVV10's structures and spins and tries no other charge, and r²SCAN+rVV10 takes HSE06's band edges. The defect wasn't calculated in DD-RSH-CAM.", "Across a series of dopants between the atoms in this crystal, r²SCAN+rVV10, HSE06 and DD-RSH-CAM mostly agree on the trend of the levels that all three give as values. Among 8 dopants, 18 pairs of those levels have the same charges and lie at least 5% of the gap apart in some functional, and all three put 17 of these pairs in the same order. That leaves out any level that one of them doesn't settle, on which they may agree less. On whether a dopant can turn positive, negative, both or neither anywhere in the gap, they agree for 10 of the 11 whose stable charges all three give."]}, "run_times": {"this_property": ["Our DFT code, r²SCAN single point, 2 runs (6 atoms): 4 s (363 k-points) and 6 s (98 k-points) on 4 vCPUs.", "Our DFT code, r²SCAN single point with band energies, 3 runs (6 atoms): from 4 s (98 k-points, bands at 27 k-points) to 15 s (243 k-points, bands at 4 k-points) on 4 vCPUs, summing to 28 s.", "Our DFT code, HSE06 single point with band energies (6 atoms, 128 k-points, bands at 3 k-points): 21 s on 16 vCPUs (AMD EPYC).", "Our DFT code, r²SCAN DFPT Γ-point phonons, permittivity and Born charges with their ground state (6 atoms, 128 k-points, further k-points of its own for the field's response): 44 s on 4 vCPUs (AMD EPYC 9R45).", "pydefect, finite-size charge corrections, 9 runs: 2 s each on 4 vCPUs (AMD EPYC), summing to 18 s.", "Its runs, timed or not, include those on the perfect crystal, and any on an element, but not those behind its hull of competing phases."]}}